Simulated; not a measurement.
{"formula": "Zr4SnC2P", "space_group": "P-6m2", "property": "electric field gradients and quadrupole couplings", "method": {"name": "r²SCAN", "program": "dft", "known_error": "In our tests on 74 crystals, 83 quadrupole couplings of various elements lay typically 10% from the measured ones, and within 25% four times in five, though small ones can be far off."}, "notes": ["The gradients are for atoms at rest. Vzz is the tensor's principal value of largest size. A coupling is the size of eQVzz/h, for the isotope's tabulated quadrupole moment Q (Stone, IAEA, INDC(NDS)-0833, 2021). A site's number counts its element's sites in the structure's order.", "Spin–orbit coupling is left out, which can move the gradients at and beside Sn. In our tests it moved some heavy elements' by next to nothing, and Bi's in Bi₂Se₃ by over half."], "caution": "Some of these results are doubtful; see the notes after them.", "structure": {"cell": {"a": 3.424, "c": 13.387}, "sites": [["Zr", "2g", 0, 0, 0.3672], ["Zr", "2h", "1/3", "2/3", 0.1793], ["Sn", "1a", 0, 0, 0], ["C", "2i", "2/3", "1/3", 0.2702], ["P", "1d", "1/3", "2/3", 0.5]], "relaxed_in": "r²SCAN", "starting_structure": "a calculated one from the Open Quantum Materials Database"}, "values": {"sites": {"Zr1": {"Vzz_1e21_V_per_m2": -1.97, "asymmetry": 0.0, "Vzz_axis": "along c", "isotope": "91Zr", "quadrupole_coupling_size_MHz": 8.38, "highest_NQR_line_MHz": 2.51}, "Zr2": {"Vzz_1e21_V_per_m2": 3.33, "asymmetry": 0.0, "Vzz_axis": "along c", "isotope": "91Zr", "quadrupole_coupling_size_MHz": 14.2, "highest_NQR_line_MHz": 4.25}, "Sn": {"Vzz_1e21_V_per_m2": -33.1, "asymmetry": 0.0}, "C": {"Vzz_1e21_V_per_m2": 0.18, "asymmetry": 0.0}, "P": {"Vzz_1e21_V_per_m2": -0.6, "asymmetry": 0.0}}}, "ground_state": {"method": "r²SCAN", "program": "dft", "energy_above_hull_meV_per_atom": 33, "magnetic_order": "none"}, "notes_on_the_results": {"notes": ["At Sn, C and P, a coarser mesh of k-points may change the gradient by up to a quarter, or by 0.04 × 10²¹ V/m² where it is small."]}, "run_times": {"this_property": ["r²SCAN single point with electric field gradients (8 atoms, 3,456 k-points): 14 s on 16 vCPUs (AMD EPYC).", "r²SCAN single point with electric field gradients (8 atoms, 1,805 k-points): 24 s on 4 vCPUs (AMD EPYC).", "Together these used 5.3 vCPU-minutes."]}}